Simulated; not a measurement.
{"formula": "C12H12ClN3O5", "space_group": "P-1", "property": "refractive index and optical absorption", "method": {"name": "r²SCAN+rVV10 by independent particles, moved to HSE06's gap, without excitons, local fields, phonons or spin–orbit coupling", "program": "dft", "known_error": "In our tests on three crystals of molecules or rare-gas atoms the refractive index was 6 to 9% too high, partly because their relaxed cells are denser than the measured ones."}, "notes": ["Local fields, which are strong in a molecule or a molecular ion, would lower the index most along its bonds, and can halve the birefringence, though they hardly changed a carbonate's.", "The onsets rest on HSE06's gap, which is too narrow in such crystals, and leave out excitons, which lower a real edge and so take back much of that error, or reverse it. In our two tests, that gap lay 0.3 and 0.4 eV above the measured edge of absorption.", "The remaining notes are on the crystal's structure and ground state.", "In a crystal of molecules, the gap in r²SCAN+rVV10 was typically 35 to 45% narrower than by G₀W₀ in our tests."], "values": {"refractive_index_at_long_wavelengths": 1.86, "electronic_permittivity": 3.55, "refractive_index_at_589_nm": 2.01, "refractive_index_at_589_nm_by_polarisation": {"at 20° from c": 1.51, "at 40° from a": 1.87, "at 42° from b": 2.66}, "birefringence_at_long_wavelengths": 0.766, "birefringence_at_589_nm": 1.146, "abbe_number": 4.6, "onset_of_direct_absorption_at_1_per_μm_eV": 2.83, "onset_above_band_gap_eV": 0.03, "onset_of_direct_absorption_at_10_per_μm_eV": 2.89, "direct_absorption_at_589_nm_per_μm": 0, "efficiency_of_an_ideal_solar_cell_0.5_μm_thick_by_direct_absorption_percent": 6.3}, "structure": {"cell": {"a": 8.903, "b": 9.331, "c": 9.528, "alpha": 63.25, "beta": 66.69, "gamma": 86.06}, "sites": [["C", "2i", 0.0259, 0.0325, 0.2626], ["C", "2i", 0.0389, 0.8262, 0.8054], ["C", "2i", 0.0427, 0.5021, 0.3128], ["C", "2i", 0.0711, 0.0947, 0.5771], ["C", "2i", 0.1355, 0.4826, 0.6306], ["C", "2i", 0.1761, 0.6383, 0.1787], ["C", "2i", 0.2005, 0.8149, 0.71], ["C", "2i", 0.2327, 0.0809, 0.4816], ["C", "2i", 0.297, 0.9398, 0.5486], ["C", "2i", 0.3453, 0.323, 0.6767], ["C", "2i", 0.3553, 0.1483, 0.7824], ["C", "2i", 0.349, 0.5888, 0.133], ["H", "2i", 0.0326, 0.2727, 0.0693], ["H", "2i", 0.1217, 0.7597, 0.4353], ["H", "2i", 0.1499, 0.0178, 0.1906], ["H", "2i", 0.3066, 0.0691, 0.7499], ["H", "2i", 0.2866, 0.1093, 0.9194], ["H", "2i", 0.3053, 0.1796, 0.3569], ["H", "2i", 0.359, 0.501, 0.0847], ["H", "2i", 0.3782, 0.5346, 0.2452], ["H", "2i", 0.406, 0.3619, 0.5387], ["H", "2i", 0.3966, 0.4039, 0.7057], ["H", "2i", 0.4205, 0.9241, 0.4773], ["H", "2i", 0.484, 0.1328, 0.76], ["O", "2i", 0.1519, 0.7781, 0.1138], ["O", "2i", 0.1702, 0.3402, 0.7219], ["O", "2i", 0.1821, 0.5516, 0.9105], ["O", "2i", 0.2407, 0.5964, 0.5093], ["O", "2i", 0.4215, 0.6714, 0.7037], ["N", "2i", 0.0026, 0.235, 0.5121], ["N", "2i", 0.0982, 0.3655, 0.3823], ["N", "2i", 0.2727, 0.67, 0.7792], ["Cl", "2i", 0.5005, 0.7597, 0.9721]], "relaxed_in": "r²SCAN+rVV10", "starting_structure": "a measured one from the Crystallography Open Database"}, "ground_state": {"method": "r²SCAN+rVV10", "program": "dft", "energy_above_hull_meV_per_atom": 390, "magnetic_order": "none"}, "notes_on_the_results": {"notes": ["Every transition is moved up by 0.69 eV, which makes the least direct gap 2.83 eV, as in HSE06. The band gap in HSE06 is 2.80 eV, and without phonons nothing is absorbed between the two.", "The transition across r²SCAN+rVV10's least direct gap, at Γ, is forbidden or nearly so: its Kane energy 2|p|²/m is under 0.01 eV. The first transition at that point whose mean Kane energy is 1 eV or more lies 0.13 eV higher. But absorption is strong just above that gap, so the transition across the least direct gap doesn't describe the edge.", "Some polarisation reaches 1 per μm at 2.83 eV, and at 4.00 eV all of them do, a spread of 1.17 eV. The first polarisation lies at 42° from b and the last at 34° from c, 89° apart. In between, the strongest absorption falls back to 0.00 per μm, at 3.58 eV.", "Up to 10 eV, the mean ε₂, smoothed by 0.1 eV, has 6 peaks, of which the lowest in energy and the most prominent are 7.5 at 3.1 eV, 1.8 at 5.2 eV, 1.8 at 5.8 eV and 2.3 at 7.1 eV.", "The mean indices, the absorption, its onsets and the efficiency are from n and k averaged over the three principal polarisations, whose permittivities are the eigenvalues of the complex tensor. The electronic permittivity is the mean of those eigenvalues in the static limit, and so needn't be the mean index squared.", "Sunlight (AM1.5G) offers 3.1 mA/cm² above the band gap of 2.80 eV, of which a film 500 nm thick on a mirror, with no reflection at its front, absorbs 2.7. With only the radiative loss of a perfect absorber with that gap, a film's efficiency would be 6.3%.", "At photon energies where a polarisation has a negative ε₁ and an ε₂ under 0.05, it reflects light and hardly absorbs it, so its k counts as zero in the absorption, the onsets and the efficiency."]}, "run_times": {"this_property": ["HSE06 single point with band energies (66 atoms, 18 k-points, bands at 6 k-points): 50 s on 32 vCPUs (Intel Xeon).", "r²SCAN+rVV10 single point with independent-particle optics (66 atoms, 36 k-points, 269 bands, k·p interpolation between the k-points): 49 s on 16 vCPUs (AMD EPYC).", "r²SCAN+rVV10 single point with independent-particle optics (66 atoms, 36 k-points, 1 k-point for the optics, 85 empty bands): 59 s on 16 vCPUs (Intel Xeon).", "Together these used 55 vCPU-minutes."]}}